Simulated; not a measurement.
{"formula": "Ba2AlTe3O12", "space_group": "R-3m", "property": "plasma frequency and Fermi velocity", "method": {"name": "r²SCAN", "program": "The DFT code and BoltzTraP2 26.3.1", "known_error": "In our tests on 28 metals, its plasma frequencies missed the measured ones by 13% in the median and were mostly too high, most of all in the magnets Fe and FeSn, at 1.7 and 2.6 times the measured."}, "notes": ["BoltzTraP2 interpolated the bands from 111 irreducible k-points. The sums over the Fermi surface are at 300 K, without spin–orbit coupling. The plasma frequency is Drude's, unscreened. All electrons are taken to have one mean free path λ, which isn't calculated. Correlations that make electrons heavier are left out."], "caution": "The crystal's structure or ground state is in some doubt; see the notes after the results.", "structure": {"cell": {"a": 7.29, "c": 16.944}, "sites": [["Ba", "6c", 0, 0, 0.349], ["Al", "3a", 0, 0, 0], ["Te", "9d", 0.5, 0, 0.5], ["O", "18h", 0.1275, 0.8725, 0.9413], ["O", "18h", 0.1297, 0.8703, 0.1996]], "relaxed_in": "r²SCAN", "starting_structure": "a calculated one from the Alexandria database"}, "values": {"plasma_frequency_eV": 2.09, "rms_fermi_velocity_1e5_m_per_s": 4.53, "resistivity_times_mean_free_path_1e-16_ohm_m2": 51.5, "lowest_plasma_frequency_eV": 2.08, "highest_plasma_frequency_eV": 2.1, "resistivity_times_mean_free_path_along_best_axis_1e-16_ohm_m2": 47.8, "resistivity_times_mean_free_path_along_worst_axis_1e-16_ohm_m2": 53.7}, "ground_state": {"method": "r²SCAN", "program": "dft", "energy_above_hull_meV_per_atom": 111, "magnetic_order": "none"}, "notes_on_the_results": {"notes": ["The plasma frequency is 2.08 eV in the ab plane and 2.10 along c, with a root mean square of 2.09. On their own k-mesh, these sums have 0.12 states per eV and atom at the Fermi level.", "The resistivity times λ is 53.7 × 10⁻¹⁶ Ω m² in the ab plane and 47.8 along c, with a harmonic mean of 51.5.", "The remaining notes are on the crystal's structure and ground state.", "The ground state's Fermi level lies about 1.4 eV above a gap of about 1.7 eV, with 1 electron between them for every 18 atoms.", "By the formula's charges, its Te has a partly filled s shell, so in the real crystal those ions may split into two valences and open a gap. In our tests BaBiO₃, SrBiO₃ and BiO₂ were metals with one Bi site, but had gaps in lower forms with two."]}, "run_times": {"this_property": ["r²SCAN single point with band energies, 3 runs (18 atoms, 6×6×6 k-mesh): from 12 s (bands at 320 k-points) to 22 s (bands at 111 k-points) on 16 vCPUs, summing to 48 s.", "BoltzTraP2, band interpolation and Boltzmann transport, 2 runs (18 atoms, 2 bands): 2 s (44 irreducible k-points) and 2 s (111 irreducible k-points) on 4 vCPUs (Intel Xeon).", "Together these used 13 vCPU-minutes."]}}